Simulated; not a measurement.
{"formula": "Rb3K2AuSb2", "space_group": "R-3m", "property": "refractive index and optical absorption", "method": {"name": "r²SCAN+rVV10 by independent particles, moved to HSE06's gap, without excitons, local fields, phonons or spin–orbit coupling", "program": "dft", "known_error": "In our tests on 54 crystals with direct gaps over 1.2 eV, it missed the refractive index measured below the gap by 3% on average, while Abbe numbers were about a quarter too high, and absorption near the edge was often only half the measured."}, "notes": ["If p, d or f levels of Au and Sb form a band edge, spin–orbit coupling mixes them, which can brighten a weak or forbidden transition, though not one that parity forbids.", "The onsets share the error of HSE06's gap. In our tests on 150 semiconductors to which it gave 1 to 4 eV, HSE06 missed the measured gap by 0.3 eV on average, and was up to about 1 eV too narrow in ionic ones.", "The remaining notes are on the crystal's structure and ground state.", "The gap in r²SCAN+rVV10 is typically 20 to 30% too narrow, by our tests.", "With spin–orbit coupling a gap in r²SCAN+rVV10 is usually too narrow, so it needn't be nearer the real one than the gap without."], "caution": "Some of these results are doubtful; see the notes after them.", "values": {"refractive_index_at_long_wavelengths": 2.57, "electronic_permittivity": 6.59, "refractive_index_at_589_nm": 3.44, "refractive_index_at_589_nm_by_polarisation": {"across c": 2.87, "along c": 4.37}, "birefringence_at_long_wavelengths": 0.611, "birefringence_at_589_nm": 1.498, "abbe_number": null, "onset_of_direct_absorption_at_1_per_μm_eV": 2.06, "onset_above_band_gap_eV": 0.48, "onset_of_direct_absorption_at_10_per_μm_eV": 2.3, "direct_absorption_at_589_nm_per_μm": 1.5, "efficiency_of_an_ideal_solar_cell_0.5_μm_thick_by_direct_absorption_percent": 16.4}, "structure": {"cell": {"a": 6.016, "c": 28.842}, "sites": [["Rb", "3a", 0, 0, 0], ["Rb", "6c", 0, 0, 0.1362], ["K", "6c", 0, 0, 0.2841], ["Au", "3b", 0, 0, 0.5], ["Sb", "6c", 0, 0, 0.408]], "relaxed_in": "r²SCAN+rVV10", "starting_structure": "a calculated one from the Open Quantum Materials Database"}, "ground_state": {"method": "r²SCAN+rVV10", "program": "dft", "energy_above_hull_meV_per_atom": 0, "magnetic_order": "none"}, "notes_on_the_results": {"notes": ["Every transition is moved up by 0.18 eV, which makes the least direct gap 1.85 eV, as in HSE06. The band gap in HSE06 is 1.57 eV, and without phonons nothing is absorbed between the two.", "The transition across r²SCAN+rVV10's least direct gap, at Γ, is forbidden or nearly so: its Kane energy 2|p|²/m is under 0.01 eV. The first transition at that point whose mean Kane energy is 1 eV or more lies 0.38 eV higher.", "The polarisations' onsets lie close together: their spread, from where one reaches 1 per μm to where all do, is 0.05 eV.", "Up to 9 eV, the mean ε₂, smoothed by 0.1 eV, has peaks of 9.6 at 2.5 eV, 12 at 3.6 eV and 4.8 at 5.1 eV.", "Light of 589 nm lies above the direct gap, so the index there is the real part of a complex one, which we haven't tested and which can change fast with the wavelength. The mean index rises by 0.1198 from 656 to 486 nm, for an Abbe number of 20.4, which doesn't count, since the crystal absorbs at or near those wavelengths.", "Sunlight (AM1.5G) offers 26.5 mA/cm² above the band gap of 1.57 eV, of which a film 500 nm thick on a mirror, with no reflection at its front, absorbs 14.1 by direct transitions. With only the radiative loss of a perfect absorber with that gap, a film's efficiency would be 16.4%.", "Spin–orbit coupling, which is left out, narrows the least direct gap by 0.16 eV, and may move the onsets by as much. The absorption at 589 nm could then be much stronger."]}, "run_times": {"this_property": ["HSE06 single point with band energies (8 atoms, 49 k-points, bands at 4 k-points): 18 s on 16 vCPUs (AMD EPYC).", "r²SCAN+rVV10 single point with independent-particle optics (8 atoms, 64 k-points, 99 bands, k·p interpolation between the k-points): 39 s on 4 vCPUs (AMD EPYC).", "r²SCAN+rVV10 single point with independent-particle optics (8 atoms, 64 k-points, 1 k-point for the optics, 18 empty bands): 21 s on 4 vCPUs (AMD EPYC).", "Together these used 8.8 vCPU-minutes."]}}